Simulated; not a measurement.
{"formula": "RuP2", "space_group": "Pnnm", "property": "point defect", "of": {"defect": "Si on P's site"}, "method": {"name": "r²SCAN supercell at one k-point, searched from several starting structures in PBEsol, corrected for its size, and set against HSE06's band edges", "program": "VASP 6.6.1, with our DFT code for the band edges and the permittivity, and pydefect 0.10.1 for the correction", "known_error": "Twenty-four acceptors' levels were 0.26 eV from measured ones on average, and mostly too deep; formation energies were 0.5 eV off for Schottky and Frenkel pairs, nearly all in halides, and a like calculation of neutral oxygen vacancies was 0.8 eV off."}, "notes": ["Charges from +1 to −1 were calculated, in a supercell of 48 atoms whose images lie 9.7 Å apart. There, at one mean-value k-point, away from Γ, VASP relaxed six defect structures with PBEsol, and then, with r²SCAN, the best at each charge that the defect held. A relaxation stops, often at its first step in the second functional, once it is predicted to gain under 4 meV more in the first or 8 meV in the second, and that gain is counted. One that runs out of steps may have up to 50 meV left. The size correction (after Kumagai and Oba) uses a static permittivity of 26 to 33 by axis.", "This method has missed carriers that trap themselves on low-spin Co in its oxides, so it may miss one on Ru here, and a level near a band edge may in truth be deeper.", "Only the nearest neighbours are listed, so longer bonds may be left out."], "caution": "Some of these results are doubtful; see the notes after them.", "structure": {"cell": {"a": 5.116, "b": 5.902, "c": 2.896}, "sites": [["Ru", "2a", 0, 0, 0], ["P", "4g", 0.1628, 0.3736, 0]], "relaxed_in": "r²SCAN", "starting_structure": "a measured one from the Crystallography Open Database"}, "values": {"host_band_gap_eV": 1.06, "stable_charges": [0, -1], "further_charges_may_be_stable": true, "transition_levels": [{"charges": "0/-1", "above_valence_band_eV": null, "below_conduction_band_eV": null}], "formation_energy_with_fermi_level_at_valence_band_top_eV": {"0": null, "-1": 1.52}, "formation_energy_with_fermi_level_in_mid_gap_eV": 0.99, "growth_for_these_energies": {"favours_the_defect": "most", "chemical_potentials_from_elements_at_0_K_eV": {"Si": -0.28, "P": -0.47}, "in_equilibrium_with": ["solid RuSi₂ from the Materials Project"]}, "unpaired_electrons": {"0": 1, "-1": 0}}, "ground_state": {"method": "r²SCAN", "program": "our DFT code", "energy_above_hull_meV_per_atom": 0, "magnetic_order": "none"}, "notes_on_the_results": {"notes": ["Aligned by the mean electrostatic potential, HSE06's valence-band top lies 0.35 eV below r²SCAN's, and its conduction-band bottom 0.07 eV above r²SCAN's, whose gap is 0.63 eV with the supercell's settings. Unless it is said below, a deep level stays put while those edges move, so its depth changes by that edge's shift.", "At a charge of 0 the hole has a wide orbital made of the band's own states, so that hole's energy is counted from the valence-band top, and moves with it from r²SCAN to HSE06. It isn't clear whether one of its orbitals shifts with a band edge from r²SCAN to HSE06, which leaves its acceptor level (between 0.05 and 0.40 eV above the valence-band top) unsettled.", "At a charge of −1, it has 1 P at 2.25 Å and 3 Ru at 2.37 to 2.44 Å, where P had 1 P at 2.24 Å and 3 Ru at 2.37 Å. At a charge of 0, with one unpaired electron, it has 1 P at 2.26 Å and 3 Ru at 2.42 Å, where P had 1 P at 2.24 Å and 3 Ru at 2.37 Å.", "These numbers aren't settled, and are only for information. With the Fermi level at the valence-band top, the formation energy came out at 1.48 eV at a charge of 0. Counted from the valence-band top, the runs put the level (0/−1) at 0.04 eV.", "With the Fermi level at the valence-band top, the formation energy is 1.73 eV at a charge of +1. By these runs that charge is never stable, and in a larger cell the defect may not keep it.", "The remaining notes are on the crystal's structure and ground state.", "At its size, the gap in r²SCAN is typically 20 to 40% too narrow, by our tests, and can be under half the real one."]}, "run_times": {"this_property": ["Our DFT code, r²SCAN single point (6 atoms, 108 k-points): 4 s on 4 vCPUs (AMD EPYC).", "Our DFT code, HSE06 single point with band energies (6 atoms, 250 k-points, bands at 5 k-points): 52 s on 16 vCPUs (AMD EPYC).", "Our DFT code, r²SCAN single point with band energies (6 atoms, 250 k-points, bands at 4 k-points): 5 s on 4 vCPUs (AMD EPYC).", "Our DFT code, r²SCAN DFPT Γ-point phonons, permittivity and Born charges with their ground state (6 atoms, 270 k-points, further k-points of its own for the field's response): 18 s on 16 vCPUs (AMD EPYC).", "pydefect, finite-size charge corrections, 6 runs: 2 to 3 s each on 4 vCPUs, summing to 14 s.", "Its runs, timed or not, include those on the perfect crystal, and any on an element, but not those behind its hull of competing phases."]}}